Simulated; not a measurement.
{"formula": "MgTi2FeIr2Ga2", "space_group": "P-4m2", "property": "orbital make-up of the electronic states", "method": {"name": "r²SCAN, with Löwdin's projections of the states", "program": "our DFT code", "known_error": "In our tests on 61 crystals, our DFT code and VASP agreed within 0.05 eV on a centre and 1 point on a share nine times in ten, but another choice of orbitals often changes a share by 10 to 60% of itself, and typically moves a centre by 0.1 eV, or by 0.3 for an early metal's d and 0.7 for a metal's p."}, "notes": ["Our DFT code projects the states on free atoms' orbitals, made orthogonal by Löwdin's method, and our own script averages over energy, so counts and shares are approximate.", "A shell's centre is the mean energy of the middle 80% of its filled states, over all its element's atoms, and its marks are the means around their 10% and 90% points. Its count includes its share of the bonds, so a formally empty shell has one too.", "Energies are from the Fermi level, and states are counted down to −12 eV, or −17 for Ti 3d, Ga 4s and Ga 4p. A shell may have gaps between its marks, so its centre is a mean and needn't be a level. Weight in a distant band can pull a mark far out, and the centre too.", "Densities of states are of both spins, and are converged to about 5%, except beside narrow peaks and in dips. Those at the Fermi level are averaged over about 0.1 eV, so beside a steep edge they take in its tail.", "The rest of the states lies in shells that aren't named, such as most elements' outer s, or in no orbital, as between the atoms. Most metals' empty p shells aren't projected on, so their neighbours' counts and shares take in part of that weight.", "These states are calculated without spin–orbit coupling, which would split Ir 5d.", "The remaining notes are on the crystal's structure and ground state.", "r²SCAN puts the magnetic metals Cr, Fe and Co too low in energy beside many of their compounds, so one that has been made can seem unstable, most of all where that element is among its competing phases.", "r²SCAN can give a metal moments that are too large, or that the real one lacks, and can choose the wrong order."], "values": {"filled_shells": {"Ti 3d": {"electrons_per_atom": 3.0, "centre_eV": -2.24, "lower_mark_eV": -5.1, "upper_mark_eV": -0.5}, "Fe 3d": {"electrons_per_atom": 6.8, "centre_eV": -2.28, "lower_mark_eV": -4.2, "upper_mark_eV": -0.5}, "Ir 5d": {"electrons_per_atom": 8.1, "centre_eV": -3.28, "lower_mark_eV": -5.0, "upper_mark_eV": -1.7}, "Ga 4s": {"electrons_per_atom": 1.2, "centre_eV": -7.73, "lower_mark_eV": -9.3, "upper_mark_eV": -3.1}, "Ga 4p": {"electrons_per_atom": 2.8, "centre_eV": -3.67, "lower_mark_eV": -6.1, "upper_mark_eV": -0.9}}, "states_at_the_fermi_level_per_eV_per_atom": 0.46, "mean_states_per_eV_per_atom_in_ranges_from_the_fermi_level": {"−1.5 to 0 eV": 0.69, "−0.3 to 0 eV": 0.48, "0 to 0.3 eV": 0.44, "0 to 1.5 eV": 0.45}, "shares_at_the_fermi_level_percent": {"Fe 3d": 37, "Ti 3d": 28, "Ir 5d": 15, "Ga 4p": 10, "Ga 4s": 1, "the rest": 8}, "states_at_the_fermi_level_per_eV_per_atom_of_its_element": {"Ti 3d": 0.51, "Fe 3d": 1.37, "Ir 5d": 0.28, "Ga 4s": 0.025, "Ga 4p": 0.19}}, "structure": {"cell": {"a": 4.313, "c": 6.197}, "sites": [["Mg", "1a", 0, 0, 0], ["Ti", "2g", 0, 0.5, 0.2654], ["Fe", "1c", 0.5, 0.5, 0.5], ["Ir", "1b", 0.5, 0.5, 0], ["Ir", "1d", 0, 0, 0.5], ["Ga", "2g", 0, 0.5, 0.7402]], "relaxed_in": "r²SCAN", "starting_structure": "a calculated one from the Open Quantum Materials Database"}, "ground_state": {"method": "r²SCAN", "program": "our DFT code", "energy_above_hull_meV_per_atom": 62, "magnetic_order": "antiferromagnetic"}, "notes_on_the_results": {"notes": ["Within 1.5 eV of the Fermi level the density of states, per eV and atom and averaged over about 0.1 eV, is highest (1.25) at the upper end of that range. Within 1.5 eV of the Fermi level it is lowest (0.020) at +0.90 eV."]}, "run_times": {"this_property": ["Our DFT code, r²SCAN single point with density of states (16 atoms, 6×6×6 k-mesh, 11×11×11 k-mesh for the density of states, spin-polarised): 2.5 min on 16 vCPUs (AMD EPYC)."]}}